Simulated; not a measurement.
{"formula": "Y2NbIr4Si3", "space_group": "P-4m2", "property": "relaxed structure and formation energy", "method": {"name": "r²SCAN", "program": "dft", "known_error": "On alloys and other crystals with few anions or none in our tests, it missed measured formation enthalpies by 0.05 eV per atom and volumes by 1.5% on average. Its competing phases and elements may have used any of our builds. Put on one zero, their energies agreed within 0.13 meV per atom in nine of ten, but about one magnetic run in fifty ended in another state."}, "notes": ["A learned potential took the relaxation's first steps, and DFT finished it. No distortion of lower symmetry was looked for, except any that an order of spins or orbitals brings, so the crystal may be unstable against one.", "The values with spin–orbit coupling rest on a further run, with no atom moved. All the others leave it out.", "The hull is built from a list of measured and predicted phases of these elements, in the same method. Most of those were relaxed by a learned potential and then loosely by DFT, which in a few left the potential's cell as it was.", "In our tests the cohesive energies of 22 transition metals missed by 0.4 eV per atom on average, and a compound carries its elements' errors in proportion.", "The states at the Fermi level are averaged over about 0.1 eV.", "A label such as Ir1 counts that element's sites, in the structure's order.", "Our list of phases has no other structure of this formula, so none was compared."], "structure": {"cell": {"a": 4.085, "c": 10.374}, "sites": [["Y", "2g", 0, 0.5, 0.2633], ["Nb", "1a", 0, 0, 0], ["Ir", "1c", 0.5, 0.5, 0.5], ["Ir", "1d", 0, 0, 0.5], ["Ir", "2g", 0, 0.5, 0.8557], ["Si", "1b", 0.5, 0.5, 0], ["Si", "2g", 0, 0.5, 0.6254]], "relaxed_in": "r²SCAN", "before_relaxation": {"source": "a calculated one from the Alexandria database", "space_group": "P-4m2", "cell": {"a": 4.102, "c": 10.46}, "sites": [["Y", "2g", 0, 0.5, 0.263], ["Nb", "1a", 0, 0, 0], ["Ir", "1c", 0.5, 0.5, 0.5], ["Ir", "1d", 0, 0, 0.5], ["Ir", "2g", 0, 0.5, 0.8544], ["Si", "1b", 0.5, 0.5, 0], ["Si", "2g", 0, 0.5, 0.6255]]}}, "values": {"formation_energy_eV_per_atom": -1.065, "energy_above_hull_meV_per_atom": 7, "cohesive_energy_eV_per_atom": 6.78, "band_gap_eV": 0.0, "states_at_fermi_level_per_eV_per_atom": 0.57, "unenhanced_sommerfeld_coefficient_mJ_per_K2_per_mol_of_atoms": 1.34, "density_g_per_cm3": 10.78, "volume_Å3_per_atom": 17.31, "magnetic_order": "none", "formation_energy_with_spin_orbit_eV_per_atom": -1.059, "band_gap_with_spin_orbit_eV": 0.0, "states_at_fermi_level_with_spin_orbit_per_eV_per_atom": 0.52, "dimensions_of_bonding": 3, "is_polar": false, "nearest_neighbours_Å": {"Ir–Si": 2.39, "Nb–Ir": 2.53, "Y–Si": 3.11}, "neighbours": {"Y": "6 Si (4 at 3.11 and 2 at 3.41 Å), 8 Ir (4 at 3.14 and 4 at 3.19 Å) and 2 Nb at 3.41 Å [1 more Si at 3.76 Å]", "Nb": "4 Ir at 2.53 Å, 4 Si at 2.89 Å and 4 Y at 3.41 Å [distorted cuboctahedron]", "Ir1 and Ir2": "4 Si at 2.42 Å, 4 Ir at 2.89 Å and 4 Y at 3.19 Å", "Ir3": "3 Si (1 at 2.39 and 2 at 2.53 Å), 2 Nb at 2.53 Å and 4 Y at 3.14 Å", "Si1": "4 Ir at 2.53 Å, 4 Nb at 2.89 Å and 4 Y at 3.41 Å [distorted cuboctahedron]", "Si2": "5 Ir (1 at 2.39 and 4 at 2.42 Å) and 4 Y at 3.11 Å"}, "shortest_distances_of_other_pairs_Å": {"Si–Si": 3.89}, "lowest_mixture_of_other_formulas": [{"formula": "NbIrSi", "space_group": "Pnma", "share_of_atoms": 0.3, "formation_energy_eV_per_atom": -0.933, "structure_is_from": "the Materials Project"}, {"formula": "YIr2Si", "space_group": "I4_1/amd", "share_of_atoms": 0.3, "formation_energy_eV_per_atom": -1.115, "structure_is_by_analogy": true}, {"formula": "Y4Ir4Si3", "space_group": "C2/c", "share_of_atoms": 0.275, "formation_energy_eV_per_atom": -1.129, "structure_is_by_analogy": true}, {"formula": "YIr2Si2", "space_group": "I4/mmm", "share_of_atoms": 0.125, "formation_energy_eV_per_atom": -1.175, "structure_is_from": "the Materials Project"}], "energy_above_that_mixture_meV_per_atom": 7}, "notes_on_the_results": {"notes": ["The formation energy is relative to hcp Y (ferromagnetic in r²SCAN, unlike the real metal; the moments lower that metal by about 40 meV per Y atom), bcc Nb, fcc Ir and diamond Si.", "The relaxed crystal is itself among the listed phases, one from Alexandria.", "No lower state came from starting with parallel or opposed spins."]}, "run_times": {"relaxation_and_ground_state": ["The learned potential PET-MAD, first guess at the structure, which DFT may not use (10 atoms): 16 s on 4 vCPUs (AMD EPYC).", "r²SCAN single point, 10 runs: from 7 s (10 atoms, 196 k-points, light settings) to 54 s (20 atoms, 98 k-points, spin-polarised, light settings) on 4 vCPUs (AMD EPYC), summing to 3.6 min.", "r²SCAN single point (20 atoms, 128 k-points, spin-polarised, light settings): 23 s on 16 vCPUs (AMD EPYC).", "r²SCAN relaxation (10 atoms, 256 k-points, 4 steps): 11 s on 16 vCPUs (AMD EPYC).", "r²SCAN single point with band energies (10 atoms, 256 k-points, bands at 126 k-points): 18 s on 16 vCPUs (AMD EPYC).", "r²SCAN single point with density of states (10 atoms, 147 k-points, 1,176-point k-mesh for the density of states): 12 s on 4 vCPUs (AMD EPYC).", "r²SCAN+SOC single point with density of states (10 atoms, 147 k-points, 1,176-point k-mesh for the density of states): 34 s on 16 vCPUs (AMD EPYC).", "Together these used 39 vCPU-minutes."]}}